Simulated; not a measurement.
{"material": "amorphous Ge₃₄Sn₁₃Se₅₃", "family": "selector and phase-change alloys", "design": {"base": "Se", "second": "Ge", "second_percent": 34, "third": "Sn", "third_percent": 13, "fourth": null, "fourth_percent": 0}, "nominal_atomic_percent": {"Ge": 34.0, "Se": 53.0, "Sn": 13.0}, "method": "One cell of this glass, which learned potentials quenched from the melt and DFT then relaxed. One cell's values scatter about the glass's. The melts were cooled under a load, which was chosen to bring six trial glasses near their measured densities. So fast a quench leaves more disorder than a real glass has, and the composition may really crystallise or unmix. VASP then calculated the cells in r²SCAN+rVV10 at one k-point, without spin. A cell counts as relaxed if no force is over 0.15 eV/Å. A learned potential proposes how the ions follow a strain or a field, and directions in which it slides are pinned. That can leave one cell's modulus a fifth too high. The moduli are Voigt's averages, an upper bound. Neighbours are counted within 0.4 Å of the sum of their covalent radii but not across four-membered rings, and their means are over the atoms. The mean bond length averages each kind of bond's median. The formation energy is from the elements' crystals and molecules, whose runs had their own cutoff and k-meshes, with no correction. The electrons' responses are plain r²SCAN's. The spectrum is of independent electrons on a finer mesh, with the empty bands raised by HSE06's shift. Tauc's line is fitted where α is 100,000 to 400,000 per cm. The index is at 1550 nm, from that spectrum alone. The index leaves out the defects' absorption, below the Tauc gap or under 0.25 eV in r²SCAN. A nearly gapless cell's index can be a fifth from the others'.", "check_against_measurements": {"summary": "Against measurements on chalcogenide films and glasses, this method's mean error, and its root-mean-square error in a change, were: density 3% low and 4% (32 cases, and 1 with no value); Young's modulus 14% low and 20% (32 cases); index 7% high and 11% (18 cases); dielectric constant κ 4% high and 24% (8 cases, and 2 with no value); Tauc gap 22% low and 29% (27 cases). Over amorphous materials of all sorts, they were 1% high and 2% for 50 bond lengths, and 1% high and 13% for 53 coordination numbers. Between like materials the Tauc gap did no better than predicting no change. There were too few cases to judge dielectric constant κ. No formation energy or thermal conductivity was compared.", "properties": {"density": {"bar": "met", "least_change_taken_as_resolved": "10%"}, "Young's modulus": {"bar": "missed, with an error in a change of 20%, against a bar of 13% and 44% for predicting no change", "least_change_taken_as_resolved": "22%"}, "refractive index": {"bar": "missed, with an error in a change of 11%, against a bar of 3.5% and 22% for predicting no change", "least_change_taken_as_resolved": "13%"}, "mean bond length": {"bar": "missed, with an error in a change of 2.7% among films, against a bar of 2% and 22% for predicting no change", "least_change_taken_as_resolved": "4%"}, "mean coordination number": {"bar": "missed, with an error in a change of 13% (15% among films), against a bar of 10% and 69% for predicting no change", "least_change_taken_as_resolved": "17%"}}, "failed": {"Tauc gap, between like materials": "an error in a change of 29%, against a bar of 9% and 24% for predicting no change"}}, "atoms_in_the_cell": {"Ge": 34, "Se": 53, "Sn": 13}, "density_g_per_cm3": 4.979, "youngs_modulus_gpa": 23.748, "mean_coordination": 2.94, "mean_bond_length_angstrom": 2.589, "formation_energy_ev_per_atom": -0.203, "static_dielectric_constant": 26.319, "refractive_index": 3.48, "tauc_gap_ev": 0.923, "bulk_modulus_gpa": 19.974, "shear_modulus_gpa": 9.121, "electronic_dielectric_constant": 10.955, "hse06_gap_between_levels_at_gamma_ev": 1.191, "failures": [], "structure_from_the_learned_potential": {"cubic_cell_side_angstrom": 13.963, "positions_angstrom": {"Ge": [[13.411, 5.176, 9.953], [12.085, 0.187, 12.304], [6.048, 4.347, 10.331], [9.467, 12.908, 10.072], [0.977, 12.246, 3.8], [11.393, 2.237, 8.266], [7.235, 10.12, 0.26], [5.299, 7.0, 7.484], [2.799, 3.315, 2.363], [3.39, 11.831, 0.647], [0.282, 7.266, 12.833], [13.521, 10.793, 11.026], [4.188, 1.635, 8.594], [9.703, 0.702, 1.324], [12.438, 11.609, 1.566], [6.678, 1.558, 5.91], [12.525, 3.348, 2.038], [13.668, 2.027, 4.073], [1.216, 6.161, 1.502], [8.983, 1.501, 7.161], [12.773, 1.649, 10.375], [2.633, 10.084, 7.033], [10.132, 10.594, 7.903], [0.95, 12.034, 9.335], [3.667, 11.936, 12.039], [4.427, 1.174, 11.037], [0.95, 0.52, 9.844], [3.698, 6.273, 5.205], [13.278, 9.046, 8.539], [8.483, 3.99, 13.167], [0.517, 6.863, 5.185], [9.576, 9.526, 1.916], [4.311, 8.159, 0.127], [4.651, 10.074, 3.223]], "Se": [[9.998, 12.887, 12.412], [2.3, 6.172, 11.887], [6.221, 8.413, 1.763], [7.963, 0.664, 9.312], [5.537, 3.522, 4.923], [12.646, 7.752, 6.444], [8.377, 11.629, 6.428], [11.345, 4.714, 8.743], [9.988, 8.458, 4.104], [2.268, 0.673, 11.867], [5.288, 9.913, 12.47], [5.724, 13.351, 11.841], [6.836, 5.312, 0.247], [5.287, 9.468, 7.296], [8.444, 4.136, 10.734], [5.882, 6.728, 10.233], [10.149, 2.418, 3.178], [2.143, 2.207, 4.376], [0.083, 11.199, 7.259], [3.549, 5.552, 2.707], [1.063, 3.696, 0.799], [11.783, 9.331, 0.648], [10.575, 4.839, 13.717], [13.688, 10.247, 3.414], [12.063, 1.122, 0.589], [13.333, 3.519, 11.693], [11.332, 12.704, 8.671], [1.883, 2.036, 8.221], [5.489, 12.066, 1.874], [13.744, 12.534, 12.746], [13.292, 13.694, 4.768], [7.233, 0.282, 3.901], [13.343, 6.054, 3.247], [3.261, 11.554, 9.149], [7.607, 7.054, 6.564], [8.015, 1.751, 13.686], [1.757, 5.086, 6.158], [1.234, 9.61, 12.383], [2.324, 8.316, 4.716], [5.457, 3.612, 8.162], [8.77, 3.954, 7.068], [8.586, 8.204, 12.679], [4.82, 3.321, 12.041], [1.784, 13.349, 1.812], [4.43, 1.992, 1.239], [4.824, 0.184, 6.815], [12.945, 2.95, 6.297], [1.6, 8.013, 8.545], [2.981, 11.854, 4.942], [10.198, 11.846, 2.865], [8.466, 10.738, 9.989], [12.533, 7.171, 10.992], [2.749, 9.681, 1.551]], "Sn": [[2.079, 5.324, 9.184], [6.883, 2.848, 2.226], [9.059, 6.703, 0.962], [10.831, 9.82, 12.058], [3.138, 8.554, 10.714], [11.378, 10.54, 5.021], [7.859, 4.976, 4.723], [6.367, 12.008, 8.431], [8.631, 6.936, 10.18], [7.244, 9.403, 5.122], [11.218, 5.071, 5.972], [4.129, 0.121, 3.448], [9.887, 0.151, 4.75]]}}, "structure_relaxed_by_dft": {"cubic_cell_side_angstrom": 13.983, "positions_angstrom": {"Ge": [[13.451, 5.224, 9.915], [12.006, 0.264, 12.349], [5.934, 4.428, 10.267], [9.497, 12.892, 10.094], [0.976, 12.172, 3.786], [11.397, 2.267, 8.295], [7.208, 10.424, 0.668], [5.241, 7.214, 7.49], [2.755, 3.347, 2.251], [3.565, 11.827, 0.662], [0.065, 7.199, 12.995], [13.396, 10.878, 11.145], [4.182, 1.635, 8.584], [9.848, 0.884, 1.507], [12.404, 11.575, 1.586], [6.749, 1.621, 5.911], [11.786, 3.772, 1.438], [13.53, 1.959, 3.944], [1.299, 6.272, 1.522], [9.058, 1.506, 7.161], [12.781, 1.67, 10.366], [2.746, 10.159, 7.114], [10.222, 10.591, 7.911], [0.983, 12.004, 9.448], [3.746, 11.879, 12.045], [4.37, 1.194, 11.022], [0.908, 0.471, 9.843], [3.804, 6.248, 5.225], [13.415, 9.116, 8.615], [8.411, 3.884, 13.097], [0.566, 6.906, 5.181], [9.595, 9.395, 2.001], [4.523, 8.236, 0.041], [4.516, 10.084, 3.43]], "Se": [[10.039, 12.807, 12.415], [2.104, 6.117, 12.003], [6.348, 8.338, 1.814], [8.039, 0.71, 9.387], [5.607, 3.502, 4.751], [12.771, 7.814, 6.507], [8.5, 11.721, 6.398], [11.358, 4.724, 8.781], [10.085, 8.259, 4.171], [2.236, 0.63, 11.87], [5.589, 10.107, 12.664], [5.713, 13.411, 11.842], [6.739, 5.123, 0.231], [5.435, 9.683, 7.221], [8.341, 4.156, 10.658], [5.795, 6.805, 10.234], [10.022, 2.89, 3.016], [2.097, 2.235, 4.284], [0.162, 11.235, 7.318], [3.647, 5.531, 2.679], [1.095, 3.886, 0.716], [11.755, 9.285, 0.636], [10.538, 4.838, 13.457], [13.77, 10.137, 3.31], [12.203, 1.339, 0.559], [13.627, 3.509, 11.595], [11.392, 12.704, 8.704], [1.859, 1.968, 8.205], [5.615, 12.002, 2.075], [13.733, 12.699, 12.811], [13.339, 13.586, 4.761], [7.325, 0.263, 3.962], [13.433, 6.047, 3.303], [3.338, 11.63, 9.223], [7.57, 7.121, 6.55], [8.203, 1.617, 13.593], [1.801, 5.14, 6.21], [0.93, 9.595, 12.664], [2.433, 8.315, 4.787], [5.399, 3.658, 8.089], [8.879, 3.964, 6.847], [8.532, 8.04, 12.684], [4.726, 3.374, 11.978], [1.818, 13.268, 1.817], [4.277, 1.877, 1.115], [4.872, 0.208, 6.785], [13.006, 2.786, 6.391], [1.781, 8.13, 8.783], [3.033, 11.816, 4.922], [10.16, 11.692, 2.901], [8.498, 10.711, 9.925], [12.469, 7.168, 11.028], [2.885, 9.636, 1.522]], "Sn": [[2.133, 5.418, 9.251], [6.791, 2.688, 2.111], [8.788, 6.695, 1.048], [10.808, 9.527, 12.044], [2.994, 8.567, 11.185], [11.559, 10.302, 5.066], [7.82, 5.123, 4.612], [6.414, 12.197, 8.439], [8.61, 6.957, 10.215], [7.324, 9.4, 4.994], [11.389, 4.94, 5.951], [3.956, 0.258, 3.461], [9.818, 13.752, 4.941]]}}, "run_times": ["melt and quench on a learned NEP in LAMMPS, and an anneal on PET-MAD-S 1.6, 6 runs (100 atoms): 1,340 to 1,678 s each on 4 vCPUs (AMD EPYC).", "r²SCAN+rVV10 relaxation in VASP, 6 runs (100 atoms): 600 to 1,489 s each on 16 vCPUs (AMD EPYC).", "r²SCAN response to a field in VASP, 3 runs (100 atoms): 1,015 to 3,362 s each on 16 vCPUs (AMD EPYC, Intel Xeon).", "r²SCAN+rVV10 force constants in VASP, 3 runs (100 atoms): 338 to 654 s each on 16 vCPUs (AMD EPYC, Intel Xeon).", "r²SCAN+rVV10 elastic constants in VASP, 6 runs (100 atoms): 866 to 1,451 s each on 16 vCPUs (AMD EPYC).", "HSE06 levels in VASP, 4 runs (100 atoms): 188 to 211 s each on 16 vCPUs (AMD EPYC).", "r²SCAN optical spectrum in VASP, 4 runs (100 atoms): 448 to 596 s each on 16 vCPUs (AMD EPYC).", "r²SCAN response to a field in VASP, with no result: 98 s on 16 vCPUs (AMD EPYC)."]}